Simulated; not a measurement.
{"formula": "(NH4)2PtCl6", "space_group": "Fm-3m", "property": "electric field gradients and quadrupole couplings", "method": {"name": "r²SCAN+rVV10", "program": "dft", "known_error": "In our tests on 74 crystals, 83 quadrupole couplings of various elements lay typically 10% from the measured ones, and within 25% four times in five, though small ones can be far off."}, "notes": ["The gradients are for atoms at rest. Vzz is the tensor's principal value of largest size. A coupling is the size of eQVzz/h, for the isotope's tabulated quadrupole moment Q (Stone, IAEA, INDC(NDS)-0833, 2021).", "Spin–orbit coupling is left out, which can move the gradients at and beside Pt. In our tests it moved some heavy elements' by next to nothing, and Bi's in Bi₂Se₃ by over half.", "Our tests had no ²H, and no ¹⁴N in a molecule. Where water or a CH₃, NH₃ or NH₄ group turns, a measured coupling is an average, and can be far smaller.", "The remaining notes are on the crystal's structure and ground state.", "With spin–orbit coupling a gap in r²SCAN+rVV10 is usually too narrow, so it needn't be nearer the real one than the gap without."], "caution": "The crystal's structure or ground state is in some doubt; see the notes after the results.", "values": {"sites": {"N": {"Vzz_1e21_V_per_m2": 0.0}, "H": {"Vzz_1e21_V_per_m2": 3.13, "asymmetry": 0.0, "isotope": "2H", "quadrupole_coupling_size_MHz": 0.217, "highest_NQR_line_MHz": 0.162}, "Pt": {"Vzz_1e21_V_per_m2": 0.0}, "Cl": {"Vzz_1e21_V_per_m2": 26.9, "asymmetry": 0.0, "Vzz_axis": "along ⟨100⟩ (towards a neighbouring Pt)", "isotope": "35Cl", "quadrupole_coupling_size_MHz": 53.1, "highest_NQR_line_MHz": 26.6}}}, "structure": {"cell": {"a": 9.724}, "sites": [["N", "8c", 0.25, 0.25, 0.25], ["H", "32f", 0.3108, 0.3108, 0.3108], ["Pt", "4a", 0, 0, 0], ["Cl", "24e", 0.2397, 0, 0]], "relaxed_in": "r²SCAN+rVV10", "starting_structure": "a calculated one from the Open Quantum Materials Database"}, "ground_state": {"method": "r²SCAN+rVV10", "program": "dft", "energy_above_hull_meV_per_atom": 5, "magnetic_order": "none"}, "notes_on_the_results": {"notes": ["Among the atoms of Cl, Vzz lies along 3 different directions.", "By Löwdin's projections, Cl's p orbital along the axis of Vzz holds 1.52 electrons, and the two across it 1.96 each on average. These counts move charge from anions to cations, so they compare only between sites with like neighbours, and to about 0.03 electron. In our tests such counts followed large changes of a gradient, but not always those of about 10%.", "The remaining notes are on the crystal's structure and ground state.", "The crystal lies 5 meV per atom above another structure of this formula, one built by analogy with a form of N₂H₈PdCl₆, in space group P2_1/c.", "In our tests on crystals of molecules, so narrow a gap in r²SCAN+rVV10 was typically 25 to 40% narrower than HSE06's."]}, "run_times": {"this_property": ["r²SCAN+rVV10 single point with electric field gradients (17 atoms, 6×6×6 k-mesh): 13 s on 4 vCPUs (AMD EPYC).", "r²SCAN+rVV10 single point (17 atoms, 6×6×6 k-mesh): 16 s on 4 vCPUs (AMD EPYC).", "Together these used 1.9 vCPU-minutes."]}}